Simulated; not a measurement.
{"formula": "Rb2NaLuBr6", "space_group": "Fm-3m", "property": "orbital make-up of the electronic states", "method": {"name": "r²SCAN+rVV10, with Löwdin's projections of the states", "program": "our DFT code", "known_error": "In our tests on 61 crystals, our DFT code and VASP agreed within 0.05 eV on a centre and 1 point on a share nine times in ten, but another choice of orbitals often changes a share by 10 to 60% of itself, and typically moves a centre by 0.1 eV, or by 0.3 for an early metal's d and 0.7 for a metal's p."}, "notes": ["Our DFT code projects the states on free atoms' orbitals, made orthogonal by Löwdin's method, and our own script averages over energy, so counts and shares are approximate.", "A shell's centre is the mean energy of the middle 80% of its filled states, over all its element's atoms, and its marks are the means around their 10% and 90% points. Its count includes its share of the bonds, so a formally empty shell has one too.", "Energies are from the valence-band top, and states are counted down to −12 eV, or −17 for Rb 4p, Lu 5d and Br 4p. A shell may have gaps between its marks, so its centre is a mean and needn't be a level. Weight in a distant band can pull a mark far out, and the centre too.", "The shares of the highest filled and the lowest empty state are means over any states that are degenerate with them. Those within 0.3 eV can differ, since a flatter band nearby can outweigh that state.", "The rest of the states lies in shells that aren't named, such as most elements' outer s, or in no orbital, as between the atoms. At the lowest empty state it is so large that the named shells are a poor description. Most metals' empty p shells aren't projected on, so their neighbours' counts and shares take in part of that weight.", "The d shell of Lu is wide enough to take in part of the neighbours' states, so its weight in the filled states can be too high.", "r²SCAN puts Lu's filled 4f levels too high, so their centre is too shallow.", "These states are calculated without spin–orbit coupling, which would split Br 4p, Lu 4f and Rb 4p.", "The remaining notes are on the crystal's structure and ground state.", "The gap of a halide in r²SCAN+rVV10 is typically 25 to 35% too narrow, by our tests."], "values": {"filled_shells": {"Rb 4p": {"electrons_per_atom": 6.0, "centre_eV": -9.47, "lower_mark_eV": -9.5, "upper_mark_eV": -9.4}, "Lu 5d": {"electrons_per_atom": 1.9, "centre_eV": null, "lower_mark_eV": null, "upper_mark_eV": -1.4}, "Lu 4f": {"electrons_per_atom": 14.0, "centre_eV": -3.26, "lower_mark_eV": -3.3, "upper_mark_eV": -3.2}, "Br 4p": {"electrons_per_atom": 5.6, "centre_eV": -1.23, "lower_mark_eV": -2.4, "upper_mark_eV": -0.3}}, "shares_within_0.3_eV_of_the_valence_band_top_percent": {"Br 4p": 99}, "shares_within_0.3_eV_of_the_conduction_band_bottom_percent": {"Lu 5d": 66, "Br 4p": 8, "the rest": 26}, "shares_of_the_highest_filled_state_percent": {"Br 4p": 100}, "shares_of_the_lowest_empty_state_percent": {"the rest": 100}}, "structure": {"cell": {"a": 11.037}, "sites": [["Rb", "8c", 0.25, 0.25, 0.25], ["Na", "4a", 0, 0, 0], ["Lu", "4b", 0.5, 0.5, 0.5], ["Br", "24e", 0.2546, 0, 0]], "relaxed_in": "r²SCAN+rVV10", "starting_structure": "a calculated one from the Alexandria database"}, "ground_state": {"method": "r²SCAN+rVV10", "program": "our DFT code", "energy_above_hull_meV_per_atom": 20, "magnetic_order": "none"}, "notes_on_the_results": {"notes": ["Part of Lu 5d lies far down, among the s bands, which pull its lower mark down to −13.4 eV, and can pull its centre too, which comes out at −3.39 eV, so neither is given as a value.", "The highest energy at which Rb 4p holds most of the states is −9.44 eV, and the next band begins 5.90 eV above that.", "The remaining notes are on the crystal's structure and ground state.", "The crystal lies 20 meV per atom above another structure of this formula, one from our own calculations in space group P2_1/c."]}, "run_times": {"this_property": ["Our DFT code, r²SCAN+rVV10 single point with density of states (10 atoms, 4×4×4 k-mesh, 9×9×9 k-mesh for the density of states): 22 s on 16 vCPUs (Intel Xeon)."]}}